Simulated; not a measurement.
{"formula": "InSn3", "space_group": "I4/mmm", "property": "Mössbauer parameters", "of": {"nucleus": "119Sn"}, "method": {"name": "r²SCAN", "program": "dft", "known_error": "In our tests its isomer shifts missed 27 measured ones by 0.12 mm/s on average, and its splittings were typically a quarter off, and too large for tin(II)."}, "notes": ["The parameters are for atoms at rest. Velocities are for the γ ray of 23.87 keV. The splitting has the sign of eQVzz, for the excited level's tabulated quadrupole moment Q of −132 mb (Stone, IAEA, INDC(NDS)-0833, 2021). A site's number counts its element's sites in the structure's order.", "The isomer shift is against CaSnO₃ or SnO₂, from the density at the nucleus by a straight line that is fitted to the measured shifts of 27 sites. How well it ranks similar crystals hasn't been tested.", "Spin–orbit coupling is left out, which can move the gradients at and beside In and Sn. In our tests it moved some heavy elements' by next to nothing, and Bi's in Bi₂Se₃ by over half.", "The remaining notes are on the crystal's structure and ground state.", "r²SCAN puts grey tin, the reference for Sn, about 0.1 eV per atom too far below white tin, the metal (against the real difference in Mehl et al., arXiv:2010.07168). So a metal's formation energy can be about 0.1 eV too high for each Sn atom, as our fit to measured intermetallics also finds, with a wide scatter. That changes its energy above the hull only where elemental Sn is a competing phase."], "structure": {"cell": {"a": 5.01, "c": 8.623}, "sites": [["In", "2a", 0, 0, 0], ["Sn", "2b", 0, 0, 0.5], ["Sn", "4d", 0, 0.5, 0.25]], "relaxed_in": "r²SCAN", "starting_structure": "a calculated one from the Alexandria database"}, "values": {"sites": {"Sn1": {"isomer_shift_mm_per_s": 2.91, "quadrupole_splitting_mm_per_s": 0.11, "Vzz_1e21_V_per_m2": -1.31, "asymmetry": 0, "Vzz_axis": "along c"}, "Sn2": {"isomer_shift_mm_per_s": 2.91, "quadrupole_splitting_mm_per_s": 0.27, "Vzz_1e21_V_per_m2": -3.3, "asymmetry": 0, "Vzz_axis": "along c"}}, "mean_isomer_shift_mm_per_s": 2.91}, "ground_state": {"method": "r²SCAN", "program": "dft", "energy_above_hull_meV_per_atom": 171, "magnetic_order": "none"}, "notes_on_the_results": {"notes": ["At Sn1, a coarser mesh of k-points changes the quadrupole splitting by 0.01 mm/s.", "By Löwdin's projections, Sn1's valence shell holds 1.68 s and 2.25 p electrons, of which the p orbital along the axis of Vzz holds 0.76 electrons, and the two across it 0.75 each on average; Sn2's valence shell holds 1.65 s and 2.27 p electrons, of which the p orbital along the axis of Vzz holds 0.78 electrons, and the two across it 0.74 each on average. These counts move charge from anions to cations, so they compare only between sites with like neighbours, and to about 0.03 electron. In our tests an imbalance of under 0.2 electron followed the gradient poorly. In a few test crystals an s electron was worth about +3.6 mm/s of shift, and a p electron −0.4."]}, "run_times": {"this_property": ["r²SCAN single point with electric field gradients (4 atoms, 22×22×22 k-mesh): 13 s on 16 vCPUs (AMD EPYC).", "r²SCAN single point with electric field gradients (4 atoms, 3,888 k-points): 17 s on 4 vCPUs (AMD EPYC).", "r²SCAN single point (4 atoms, 2,025 k-points): 16 s on 4 vCPUs (AMD EPYC).", "Together these used 5.7 vCPU-minutes."]}}